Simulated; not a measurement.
{"formula": "Ca2ScHfAs4", "space_group": "P2/m", "property": "relaxed structure and formation energy", "method": {"name": "r²SCAN", "program": "dft", "known_error": "On compounds other than oxides and halides in our tests, it missed measured formation enthalpies by 0.06 eV per atom and volumes by 1.6% on average. Its competing phases and elements may have used any of our builds. Put on one zero, their energies agreed within 0.13 meV per atom in nine of ten, but about one magnetic run in fifty ended in another state."}, "notes": ["A learned potential took the relaxation's first steps, and DFT finished it. No distortion of lower symmetry was looked for, except any that an order of spins or orbitals brings, so the crystal may be unstable against one.", "The values with spin–orbit coupling rest on a further run, with no atom moved. All the others leave it out.", "The hull is built from a list of measured and predicted phases of these elements, in the same method. Most of those were relaxed by a learned potential and then loosely by DFT, which in a few left the potential's cell as it was.", "In our tests the cohesive energies of 22 transition metals missed by 0.4 eV per atom on average, and a compound carries its elements' errors in proportion.", "The states at the Fermi level are averaged over about 0.1 eV.", "A label such as Ca1 counts that element's sites, in the structure's order.", "Through its 6 As, Ca1 shares edges with 6 Ca, 4 Sc and 2 Hf, and corners with 6 Hf. Through its 6 As, Ca2 shares edges with 6 Ca, 2 Sc and 4 Hf, and corners with 6 Sc. Through its 6 As, Sc shares edges with 6 Ca, 2 Sc and 4 Hf, and corners with 6 Ca. Through its 6 As, Hf shares edges with 6 Ca, 4 Sc and 2 Hf, and corners with 6 Ca.", "Our list of phases has no other structure of this formula, so none was compared."], "structure": {"cell": {"a": 6.869, "b": 3.96, "c": 7.146, "beta": 108.6}, "sites": [["Ca", "1a", 0, 0, 0], ["Ca", "1e", 0.5, 0.5, 0], ["Sc", "1f", 0, 0.5, 0.5], ["Hf", "1g", 0.5, 0, 0.5], ["As", "2m", 0.2444, 0, 0.7229], ["As", "2n", 0.2621, 0.5, 0.2773]], "relaxed_in": "r²SCAN", "before_relaxation": {"source": "a calculated one from the Alexandria database", "space_group": "P2/m", "cell": {"a": 6.886, "b": 3.965, "c": 7.192, "beta": 108.51}, "sites": [["Ca", "1a", 0, 0, 0], ["Ca", "1e", 0.5, 0.5, 0], ["Sc", "1f", 0, 0.5, 0.5], ["Hf", "1g", 0.5, 0, 0.5], ["As", "2m", 0.2443, 0, 0.7231], ["As", "2n", 0.262, 0.5, 0.2771]]}}, "values": {"formation_energy_eV_per_atom": -1.36, "energy_above_hull_meV_per_atom": 40, "cohesive_energy_eV_per_atom": 4.61, "band_gap_eV": 0.0, "states_at_fermi_level_per_eV_per_atom": 0.28, "unenhanced_sommerfeld_coefficient_mJ_per_K2_per_mol_of_atoms": 0.65, "density_g_per_cm3": 5.44, "volume_Å3_per_atom": 23.03, "magnetic_order": "none", "formation_energy_with_spin_orbit_eV_per_atom": -1.361, "band_gap_with_spin_orbit_eV": 0.0, "states_at_fermi_level_with_spin_orbit_per_eV_per_atom": 0.28, "dimensions_of_bonding": 3, "is_polar": false, "nearest_neighbours_Å": {"Hf–As": 2.72, "Sc–As": 2.75, "Ca–As": 2.94}, "neighbours": {"Ca1": "6 As (4 at 2.97 and 2 at 2.98 Å) [CaAs₆ octahedron, angles 84 to 96°]", "Ca2": "6 As (2 at 2.94 and 4 at 2.95 Å) [CaAs₆ octahedron, angles 84 to 96°]", "Sc": "6 As (4 at 2.75 and 2 at 2.76 Å) [ScAs₆ octahedron, angles 87 to 93°]", "Hf": "6 As (2 at 2.72 and 4 at 2.73 Å) [HfAs₆ octahedron]", "As1": "1 Hf at 2.72 Å, 2 Sc at 2.75 Å and 3 Ca (2 at 2.95 and 1 at 2.98 Å)", "As2": "2 Hf at 2.73 Å, 1 Sc at 2.76 Å and 3 Ca (1 at 2.94 and 2 at 2.97 Å)"}, "shortest_distances_of_other_pairs_Å": {"Ca–Ca": 3.96, "Sc–Sc": 3.96, "Hf–Hf": 3.96, "Sc–Hf": 3.96}, "lowest_mixture_of_other_formulas": [{"formula": "CaHfAs2", "space_group": "R-3m", "share_of_atoms": 0.5, "formation_energy_eV_per_atom": -1.358, "structure_is_from": "Alexandria"}, {"formula": "CaAs", "space_group": "P-62m", "share_of_atoms": 0.25, "formation_energy_eV_per_atom": -1.288, "structure_is_from": "the Materials Project"}, {"formula": "ScAs", "space_group": "Fm-3m", "share_of_atoms": 0.25, "formation_energy_eV_per_atom": -1.593, "structure_is_from": "the Materials Project"}], "energy_above_that_mixture_meV_per_atom": 40}, "notes_on_the_results": {"notes": ["The formation energy is relative to fcc Ca, hcp Sc (ferromagnetic in r²SCAN, unlike the real metal; the moments lower that metal by about 40 meV per Sc atom), hcp Hf and black As (not its usual form).", "No moments survive from a start with parallel spins."]}, "run_times": {"relaxation_and_ground_state": ["The learned potential PET-MAD, first guess at the structure, which DFT may not use (8 atoms): 9 s on 4 vCPUs (AMD EPYC).", "r²SCAN single point, 3 runs (8 atoms): from 14 s (168 k-points, light settings) to 21 s (168 k-points, spin-polarised, light settings) on 4 vCPUs (AMD EPYC), summing to 52 s.", "r²SCAN single point (8 atoms, 480 k-points): 9 s on 16 vCPUs (AMD EPYC).", "r²SCAN relaxation (8 atoms, 240 k-points, 4 steps): 10 s on 16 vCPUs (AMD EPYC).", "r²SCAN single point with band energies (8 atoms, 240 k-points, bands at 356 k-points): 14 s on 16 vCPUs (AMD EPYC).", "r²SCAN single point with density of states (8 atoms, 96 k-points, 768-point k-mesh for the density of states): 9 s on 16 vCPUs (AMD EPYC).", "r²SCAN+SOC single point with density of states (8 atoms, 96 k-points, 768-point k-mesh for the density of states): 40 s on 16 vCPUs (AMD EPYC).", "Together these used 26 vCPU-minutes."]}}